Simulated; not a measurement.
{"formula": "SrAg3Cd2", "space_group": "P6/mmm", "property": "electric field gradients and quadrupole couplings", "method": {"name": "r²SCAN", "program": "dft", "known_error": "In our tests on 74 crystals, 83 quadrupole couplings of various elements lay typically 10% from the measured ones, and within 25% four times in five, though small ones can be far off."}, "notes": ["The gradients are for atoms at rest. Vzz is the tensor's principal value of largest size. A coupling is the size of eQVzz/h, for the isotope's tabulated quadrupole moment Q (Stone, IAEA, INDC(NDS)-0833, 2021)."], "caution": "Some of these results are doubtful; see the notes after them.", "values": {"sites": {"Sr": {"Vzz_1e21_V_per_m2": 3.83, "asymmetry": 0.0, "Vzz_axis": "along c", "isotope": "87Sr", "quadrupole_coupling_size_MHz": 28.3, "highest_NQR_line_MHz": 4.71}, "Ag": {"Vzz_1e21_V_per_m2": 7.77, "asymmetry": 0.27}, "Cd": {"Vzz_1e21_V_per_m2": -6.29, "asymmetry": 0.0}}}, "structure": {"cell": {"a": 5.852, "c": 4.621}, "sites": [["Sr", "1a", 0, 0, 0], ["Ag", "3g", 0.5, 0, 0.5], ["Cd", "2c", "1/3", "2/3", 0]], "relaxed_in": "r²SCAN", "starting_structure": "a calculated one from the Alexandria database"}, "ground_state": {"method": "r²SCAN", "program": "dft", "energy_above_hull_meV_per_atom": 2, "magnetic_order": "none"}, "notes_on_the_results": {"notes": ["At Ag and Cd, a coarser mesh of k-points may change the gradient by up to a quarter, or by 0.04 × 10²¹ V/m² where it is small."]}, "run_times": {"this_property": ["r²SCAN single point with electric field gradients (6 atoms, 3,528 k-points): 11 s on 16 vCPUs (Intel Xeon).", "r²SCAN single point with electric field gradients (6 atoms, 1,694 k-points): 26 s on 4 vCPUs (Intel Xeon).", "Together these used 4.7 vCPU-minutes."]}}